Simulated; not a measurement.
{"formula": "Ho5Bi3", "space_group": "Pnma", "property": "relaxed structure and formation energy", "method": {"name": "r²SCAN+rVV10", "program": "our DFT code"}, "notes": ["A learned potential took the relaxation's first steps, and DFT finished it. No distortion of lower symmetry was looked for, except any that an order of spins or orbitals brings, so the crystal may be unstable against one.", "The values with spin–orbit coupling rest on a further run, with no atom moved. All the others leave it out. In our tests on four compounds of Pb, formation energies lay 0.12 eV per atom below measured enthalpies on average without the coupling, and 0.03 below with it. The coupling's change in the states at the Fermi level is from a coarse mesh of k-points, which in our tests left it up to 0.06 per eV per atom off.", "The hull is built from a list of measured and predicted phases of these elements, in the same method. Most of those were relaxed by a learned potential and then loosely by DFT, which in a few left the potential's cell as it was.", "The states at the Fermi level are averaged over about 0.1 eV.", "A label such as Ho1 counts that element's sites, in the structure's order.", "The relaxed crystal is itself among the listed phases, one from the Materials Project.", "Ho is calculated as trivalent, with its 4f electrons held in the core, so their moment and levels are left out. Its PAW file is pslibrary's, regenerated with an added f projector that was set by agreement with VASP.", "Its values with spin–orbit coupling are our DFT code's without it, plus the changes that VASP finds in r²SCAN, since our DFT code can't add it with our PAW files that hold 4f electrons in the core."], "values": {"formation_energy_eV_per_atom": -0.846, "energy_above_hull_meV_per_atom": 0, "band_gap_eV": 0.0, "states_at_fermi_level_per_eV_per_atom": 0.65, "unenhanced_sommerfeld_coefficient_mJ_per_K2_per_mol_of_atoms": 1.54, "density_g_per_cm3": 10.66, "volume_Å3_per_atom": 28.27, "magnetic_order_without_4f_moments": "none", "formation_energy_with_spin_orbit_eV_per_atom": -0.819, "band_gap_with_spin_orbit_eV": 0.0, "states_at_fermi_level_with_spin_orbit_per_eV_per_atom": 0.67, "dimensions_of_bonding": 3, "is_polar": false, "nearest_neighbours_Å": {"Ho–Bi": 3.06}, "neighbours": {"Ho1": "5 Bi (1 at 3.14, 2 at 3.15 and 2 at 3.21 Å) and 8 Ho at 3.31 to 3.80 Å", "Ho2": "6 Bi at 3.08 to 3.39 Å and 4 Ho (1 at 3.46, 1 at 3.69 and 2 at 3.74 Å)", "Ho3": "5 Bi (1 at 3.09, 2 at 3.16 and 2 at 3.32 Å) and 6 Ho at 3.46 to 3.80 Å", "Ho4": "5 Bi at 3.06 to 3.45 Å and 7 Ho at 3.31 to 3.77 Å", "Bi1": "8 Ho at 3.06 to 3.37 Å [triangular dodecahedron]", "Bi2": "9 Ho at 3.15 to 3.45 Å"}, "lowest_mixture_of_other_formulas": [{"formula": "Ho2Bi", "space_group": "P4/nmm", "share_of_atoms": 0.75, "formation_energy_eV_per_atom": -0.751, "structure_is_from": "Alexandria"}, {"formula": "HoBi", "space_group": "Fm-3m", "share_of_atoms": 0.25, "formation_energy_eV_per_atom": -1.09, "structure_is_from": "the Materials Project"}], "energy_above_that_mixture_meV_per_atom": -11}, "structure": {"cell": {"a": 8.13, "b": 9.365, "c": 11.88}, "sites": [["Ho", "4c", 0.0243, 0.25, 0.0116], ["Ho", "4c", 0.1853, 0.25, 0.2813], ["Ho", "4c", 0.3543, 0.25, 0.7851], ["Ho", "8d", 0.1938, 0.0637, 0.5593], ["Bi", "4c", 0.4078, 0.25, 0.0422], ["Bi", "8d", 0.0661, 0.0043, 0.8259]], "relaxed_in": "r²SCAN+rVV10", "before_relaxation": {"source": "a calculated one from the Materials Project", "space_group": "Pnma", "cell": {"a": 8.2, "b": 9.42, "c": 11.973}, "sites": [["Ho", "4c", 0.0241, 0.25, 0.0114], ["Ho", "4c", 0.1853, 0.25, 0.2821], ["Ho", "4c", 0.3549, 0.25, 0.7849], ["Ho", "8d", 0.1934, 0.0642, 0.559], ["Bi", "4c", 0.4073, 0.25, 0.0421], ["Bi", "8d", 0.0661, 0.0041, 0.8258]]}}, "notes_on_the_results": {"notes": ["The formation energy is relative to hcp Ho (with weak ferromagnetic 5d moments in r²SCAN+rVV10; another order or stacking of that metal may lie slightly lower) and rhombohedral Bi.", "Another structure of this formula, one from the Materials Project in space group Pnma too, lies 5 meV per atom above the crystal, which counts as a tie, and has nearly the same volume.", "Formation energies here have false steps from one lanthanide to the next. The energy above the hull mostly cancels these steps. These calculations overstate the lanthanides' contraction.", "No lower state came from starting with parallel or opposed spins.", "In r²SCAN+rVV10 the crystal came out without moments, but a metal with much Ho can have a lower state with weak 5d moments, as the element has. Its formation energy, and any height above the hull, would then be slightly too high."], "on_the_method": {"known_error": "On compounds with a large volume per atom in our tests, it missed measured formation enthalpies by 0.06 eV per atom and volumes by 1.7% on average. Its competing phases and elements may have used any of our builds. Put on one zero, their energies agreed within 0.13 meV per atom in nine of ten, but about one magnetic run in fifty ended in another state."}}, "run_times": {"relaxation_and_ground_state": ["The learned potential PET-OMat, first guess at the structure, which DFT may not use (32 atoms): 17 s on 4 vCPUs (AMD EPYC).", "Our DFT code, r²SCAN+rVV10 single point, 17 runs: from 11 s (32 atoms, 36 k-points, light settings) to 2.1 min (32 atoms, 36 k-points, spin-polarised, light settings) on 16 vCPUs, summing to 13 min.", "Our DFT code, r²SCAN+rVV10 relaxation (32 atoms, 54 k-points, 5 steps): 39 s on 16 vCPUs (AMD EPYC).", "Our DFT code, r²SCAN+rVV10 single point with band energies (32 atoms, 72 k-points, bands at 72 k-points): 68 s on 16 vCPUs (AMD EPYC)."]}}